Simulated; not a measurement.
{"formula": "K2Pt(NO2)3Cl3", "space_group": "P2_1/m", "property": "relaxed structure and formation energy", "method": {"name": "r²SCAN", "program": "dft", "known_error": "On oxides and halides in our tests, it missed measured formation enthalpies by 0.07 eV per atom and volumes by 1% on average. Its competing phases and elements may have used one too. Put on one zero, their energies agreed within 0.13 meV per atom in nine of ten, but about one magnetic run in fifty ended in another state."}, "notes": ["The values with spin–orbit coupling rest on a further run, with no atom moved. All the others leave it out.", "The hull is built from a list of measured and predicted phases of these elements, in the same method. Most of those were relaxed by a learned potential and then loosely by DFT, which in a few left the potential's cell as it was.", "In our tests the cohesive energies of 22 transition metals missed by 0.4 eV per atom on average, and a compound carries its elements' errors in proportion.", "A label such as K1 counts that element's sites, in the structure's order.", "Our list of phases has no other structure of this formula, so none was compared.", "In our tests on compounds of Rh, Ir, Pd, Pt or Au with oxygen or a halogen, the gap in r²SCAN was typically 30 to 50% narrower than HSE06's, which may itself be too wide."], "values": {"formation_energy_eV_per_atom": -0.885, "energy_above_hull_meV_per_atom": 5, "cohesive_energy_eV_per_atom": 3.73, "band_gap_eV": 3.11, "gap_is_direct": false, "least_direct_gap_eV": 3.13, "density_g_per_cm3": 3.2, "volume_Å3_per_atom": 17.91, "magnetic_order": "none", "formation_energy_with_spin_orbit_eV_per_atom": -0.885, "band_gap_with_spin_orbit_eV": 3.07, "least_direct_gap_with_spin_orbit_eV": 3.12, "dimensions_of_bonding": 3, "is_polar": false, "nearest_neighbours_Å": {"N–O": 1.21, "Pt–N": 2.06, "Pt–Cl": 2.38, "K–O": 2.78}, "neighbours": {"K1": "8 O at 2.78 to 3.04 Å and 2 Cl at 3.24 Å", "K2": "2 O at 2.82 Å (61° apart) and 8 Cl at 3.22 to 3.85 Å", "Pt": "3 N (2 at 2.06 and 1 at 2.08 Å) and 3 Cl at 2.38 Å [PtN₃Cl₃ octahedron]", "N1 and N2": "2 O at 1.21 to 1.22 Å (123 to 124° apart) and 1 Pt at 2.06 to 2.08 Å", "Cl1": "1 Pt at 2.38 Å and 4 K (1 at 3.25, 1 at 3.55 and 2 at 3.85 Å)", "Cl2": "1 Pt at 2.38 Å and 3 K (1 at 3.22, 1 at 3.24 and 1 at 3.25 Å)", "O1 and O2": "1 N at 1.21 to 1.22 Å and 1 K at 2.79 to 2.80 Å", "O3 and O4": "1 N at 1.22 Å and 2 K at 2.78 to 3.04 Å"}, "shortest_distances_of_other_pairs_Å": {"K–N": 3.36}, "lowest_mixture_of_other_formulas": [{"formula": "KNO3", "space_group": "Pnma", "share_of_atoms": 0.333, "formation_energy_eV_per_atom": -1.059, "structure_is_from": "the Materials Project"}, {"formula": "K2PtCl6", "space_group": "Fm-3m", "share_of_atoms": 0.3, "formation_energy_eV_per_atom": -1.46, "structure_is_from": "the Materials Project"}, {"formula": "N2O4", "space_group": "Im-3", "share_of_atoms": 0.2, "formation_energy_eV_per_atom": -0.176, "structure_is_from": "the Materials Project"}, {"formula": "PtO2", "space_group": "Pnnm", "share_of_atoms": 0.1, "formation_energy_eV_per_atom": -0.625, "structure_is_from": "the Materials Project"}, {"formula": "N2", "space_group": "Pa-3", "share_of_atoms": 0.067, "formation_energy_eV_per_atom": -0.016, "structure_is_from": "the Materials Project"}], "energy_above_that_mixture_meV_per_atom": 5}, "structure": {"cell": {"a": 6.545, "b": 7.608, "c": 10.96, "beta": 100.12}, "sites": [["K", "2e", 0.1193, 0.25, 0.1151], ["K", "2e", 0.7048, 0.25, 0.463], ["Pt", "2e", 0.393, 0.25, 0.755], ["N", "2e", 0.5726, 0.25, 0.9316], ["N", "4f", 0.1995, 0.0559, 0.8005], ["Cl", "2e", 0.2058, 0.25, 0.5477], ["Cl", "4f", 0.3867, 0.5273, 0.3027], ["O", "2e", 0.4917, 0.25, 0.0237], ["O", "2e", 0.7589, 0.25, 0.9348], ["O", "4f", 0.1411, 0.0628, 0.9], ["O", "4f", 0.1477, 0.5611, 0.7255]], "relaxed_in": "r²SCAN", "before_relaxation": {"source": "a calculated one from the Materials Project", "space_group": "P2_1/m", "cell": {"a": 6.768, "b": 7.769, "c": 11.085, "beta": 101}, "sites": [["K", "2e", 0.1168, 0.25, 0.1143], ["K", "2e", 0.7105, 0.25, 0.4685], ["Pt", "2e", 0.3795, 0.25, 0.7524], ["N", "2e", 0.5517, 0.25, 0.9328], ["N", "4f", 0.1853, 0.058, 0.793], ["Cl", "2e", 0.2054, 0.25, 0.5428], ["Cl", "4f", 0.4034, 0.5306, 0.3006], ["O", "2e", 0.4684, 0.25, 0.0228], ["O", "2e", 0.7356, 0.25, 0.9406], ["O", "4f", 0.1254, 0.0642, 0.8914], ["O", "4f", 0.1337, 0.5566, 0.7161]]}}, "notes_on_the_results": {"notes": ["DFT reaches this structure both by itself and after a learned potential has taken the relaxation's first steps. No distortion of lower symmetry was looked for, except any that an order of spins or orbitals brings, so the crystal may be unstable against one.", "The formation energy is relative to bcc K, fcc Pt, N₂ molecules, Cl₂ molecules and O₂ molecules.", "The relaxed crystal is itself among the listed phases, one from the Materials Project, and the Materials Project or the COD lists a sample in its space group.", "No moments survive from a start with parallel spins.", "The band gap is indirect, from Γ to the zone-boundary point k = (0, 0.5, 0.5). The least direct gap lies at the zone-boundary point k = (0, 0.5, 0.5). Here k is in the reciprocal axes of the conventional cell."]}, "run_times": {"relaxation_and_ground_state": ["r²SCAN single point, 3 runs (30 atoms): from 14 s (16 k-points, spin-polarised) to 17 s (24 k-points, spin-polarised) on 16 vCPUs (AMD EPYC), summing to 46 s.", "r²SCAN single point (30 atoms, 12 k-points): 16 s on 4 vCPUs (AMD EPYC).", "r²SCAN relaxation, 2 runs (30 atoms): 11 s (12 k-points, 6 steps) and 15 s (24 k-points, 7 steps) on 16 vCPUs (AMD EPYC).", "r²SCAN single point with band energies, 3 runs (30 atoms, 24 k-points): from 9 s (bands at 15 k-points) to 28 s (bands at 36 k-points) on 16 vCPUs (AMD EPYC), summing to 54 s.", "r²SCAN+SOC single point with band energies (30 atoms, 12 k-points, bands at 11 k-points): 18 s on 16 vCPUs (AMD EPYC).", "Together these used 39 vCPU-minutes."]}}